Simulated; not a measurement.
{"formula": "Sr2Fe2O5", "space_group": "Fmmm", "property": "magnetic ground state among collinear orders", "method": {"name": "r²SCAN+U (U = 2.5 eV on Fe)", "program": "dft", "known_error": "On oxides and halides with a U in our tests, it told rightly whether a magnet has a net moment or is an antiferromagnet in 158 of 184, missed measured ordered moments by 0.3 μB on average, and gave an order to 10 of 11 that really have none. Its competing phases and elements may have used any of our builds. Put on one zero, their energies agreed within 0.13 meV per atom in nine of ten, but about one magnetic run in fifty ended in another state."}, "notes": ["The moments are spins alone, and a site's is that within a sphere whose radius is about 0.4 of its atom's shortest bond.", "A label such as Fe1 counts that element's sites, in the structure's order.", "In our tests on oxides, the gap in r²SCAN with a U missed measured ones by 0.5 eV on average, and was about as often too wide as too narrow."], "caution": "Some of these results are doubtful; see the notes after them.", "structure": {"cell": {"a": 7.83, "b": 8.007, "c": 15.724}, "sites": [["Sr", "16m", 0, 0.2345, 0.143], ["Fe", "8d", 0.25, 0, 0.25], ["Fe", "8g", 0.3198, 0, 0], ["O", "8f", 0.25, 0.25, 0.25], ["O", "8h", 0, 0.3341, 0], ["O", "8i", 0, 0, 0.2581], ["O", "16n", 0.2274, 0, 0.1095]], "relaxed_in": "r²SCAN+U (U = 2.5 eV on Fe)", "starting_structure": "a calculated one from the Materials Project"}, "values": {"magnetic_order": "antiferromagnetic", "kind_of_order_is_decided_in_this_method": true, "net_moment_μB_per_formula_unit": 0.0, "site_moments_μB": {"Fe1": [3.87, -3.87], "Fe2": [3.69, -3.69], "O4": [0.12, -0.12]}, "list_of_orders": [{"order": "the ground state's order (spins opposed in all of the Fe2–Fe2 pairs at 2.86 Å, all of the Fe1–Fe1 pairs at 3.93 Å, all of the Fe1–Fe2 pairs at 3.98 Å and all of the Fe1–Fe1 pairs at 4.01 Å)", "energy_meV_per_magnetic_atom": -182}, {"order": "spins opposed in all of the Fe2–Fe2 pairs at 2.86 Å, all of the Fe1–Fe1 pairs at 3.93 Å, half of the Fe1–Fe2 pairs at 3.98 Å and all of the Fe1–Fe1 pairs at 4.01 Å", "energy_meV_per_magnetic_atom": -153}, {"order": "spins opposed in all of the Fe2–Fe2 pairs at 2.86 Å, all of the Fe1–Fe1 pairs at 3.93 Å, all of the Fe1–Fe2 pairs at 3.98 Å and none of the Fe1–Fe1 pairs at 4.01 Å", "energy_meV_per_magnetic_atom": -139}, {"order": "parallel spins", "energy_meV_per_magnetic_atom": 0}]}, "ground_state": {"method": "r²SCAN+U", "program": "dft", "energy_above_hull_meV_per_atom": 27}, "notes_on_the_results": {"notes": ["By their coarse meshes of k-points, the list's energies can be several meV off.", "The crystal's relaxation began in space group C2/m with 18 atoms in the primitive cell, and ended within 0.03 Å of the higher symmetry of space group Fmmm.", "The crystal lies 27 meV per atom above another structure of this formula, one from the Materials Project in space group Pbcm.", "Spins are opposed in all of the Fe2–Fe2 pairs at 2.82 Å and in all of the Fe1–Fe1 pairs at 3.91 Å. The pairs that O bridges at over 140° are Fe–O–Fe at 3.91 to 4.00 Å (153 to 180°), all opposed.", "This is the lowest state found from 15 collinear starts. The list's distances and energies, per Fe, are from rougher runs with fewer k-points, on the structure relaxed from parallel spins. With the two compared states relaxed and with the full k-points, this state lies 185 meV per Fe below parallel spins. The list leaves out further states, from −135 up."]}}